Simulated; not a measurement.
{"title": "Selective deposition: a molecule's loss from a full layer of aniline on bare Mo(110), by H₂O [water]", "notation": "A star marks what is bound to the surface. Where an atom or a bond is called the face's, it may be the layer's.", "scope": "Only a few sorts of loss were searched, and “the by-product” is whatever leaves the layer. The co-reactant has to react within the layer. Any that splits elsewhere on the metal and diffuses in is left out. No other isomer of what leaves was searched.", "series": [{"series": "Selective deposition: a molecule's loss from a layer of aniline on each surface, by H₂O [water]", "what_changes": "the surface"}, {"series": "Selective deposition: a molecule's loss from a layer of each inhibitor on bare Mo(110), by H₂O [water]", "what_changes": "the inhibitor"}, {"series": "Selective deposition: a molecule's loss from a layer of aniline on bare Mo(110), by each co-reactant", "what_changes": "the co-reactant"}], "method": {"slab": "The slab was cut from the bulk crystal, with 4 atomic layers. The lowest 2 are held at the bulk's places. Its pattern was then repeated in a wider cell. It carries a layer of C₆H₆N from aniline, held by N–Mo and C–Mo bonds (aniline → C₆H₆N* + ½ H₂), with 4 in the cell, or 2.6 per nm². Learned potentials proposed that packing, and it's full by our own criterion. For each sort of loss up to three molecules were tried, from the half that the potential finds better held (or the nearest pairs, for a disulfide), and the easiest is given. A weaker one may go sooner, and the last ones later. For this record DFT relaxed all but the 44 held atoms of the slab's 140 (Mo₈₈C₂₄H₂₄N₄), in a periodic cell of 12.96 by 13.34 Å at 117° (1.54 nm²) that is 25 Å high.", "dft": "Plane-wave PAW DFT, with a cutoff of 540 eV (around which the plane waves fade out), a 2×2 mesh of k-points shifted from Γ by 0.5 and 0.5 of a step, Gaussian smearing of 0.2 eV and a dipole correction. Each gas is one molecule in a box, at the same cutoff. Structures were converged on r²SCAN+rVV10's own forces, to 0.03 eV/Å unless a doubt says otherwise, by our optimiser, in which a learned potential only chooses the next point. Each energy is then a single point with a search for lower electronic states, magnetic ones included. The values in optB88-vdW, rev-vdW-DF2 and RPBE are such single points on r²SCAN+rVV10's structures, and not those methods' own minima or saddles. RPBE has no dispersion term, so can put a state that dispersion binds, as it does a large adsorbed molecule, far too high.", "search_for_poses": "The bound state is the lowest unreacted one that the searches for reactions met, so only places near the reacting sites were tried.", "search_for_reactions": "The sorts of reaction were chosen by rule, from the molecule's groups and the face's sites. Each was searched with the potential PET-MAD (PET-MAD-S 1.6, learned from r²SCAN without spin), with D3(BJ) added, from many docked starts at a few sites of each kind, by climbing from half-made bonds and by driving them. DFT followed the likeliest paths of the likeliest sorts, going by their tops and by how firmly their products are held. A product is its own path's, and a lower one may lie at another site. A saddle has a negative curvature in DFT, and was followed down on both sides. No barrier was searched for between the gas, the bound state and a path's own start. A lower path, or another reaction altogether, may exist.", "warnings": "The optimiser's points go through the program's interface for dynamics, which can warn of a trajectory's energy whenever the search jumps to an unrelated structure. A real change of electronic state at a given structure shows against its single point, and is then listed as a doubt.", "states": "All of these are r²SCAN+rVV10's, unless a key names another method. An atom's number is its place in the cell, and a bonded neighbour is any atom within about 1.3 times the sum of the covalent radii, which at a saddle can be a mere contact. Energies count from the surface before the step, with any arriving gas far away. An imaginary wavenumber is from DFT's curvature along a direction that the optimiser's model gave, so its size is a lower limit. Where a molecule has no bound empty level, its LUMO is a state of its box. The dipole is the whole cell's, and is positive where its positive end is on top. Lists of vibrations hold the other atoms still, and so can give a smaller imaginary one. Positions are those of the molecule and the atoms that hold it, with the vacuum along +z."}, "known_errors": ["This method's transition states missed our check against measurements: r²SCAN+rVV10 put 18 of 19, mostly of small molecules on silicon and metals, lower against the gas than experiments do, and was off by 0.38 eV on average (76% of their mean size, or 3.7 decades in a rate at 250 °C), and rev-vdW-DF2 by 0.30 eV (59%). A second check judged r²SCAN+rVV10's mean errors by pass marks that we fixed beforehand. Its measurements are mostly of small molecules, and its desorptions mostly of weakly bound ones, near 200 K. The 55 free-energy barriers to desorption from metals were 22% off, mostly too high, which passes, but is no better than guessing one value for all (rev-vdW-DF2 was 30% off, mostly too low, and misses). Without Au and Ag r²SCAN+rVV10's error is 32%, which would miss. The 31 on bare oxides and graphite were 18% off, which passes (rev-vdW-DF2 was 29% off, and misses). The 20 prefactors of desorption were 1.5 decades off, mostly too high, which only just passes, but is no better than guessing one value for all. The 16 free-energy barriers to a first reaction on metals were 26% off, mostly too low, which misses (rev-vdW-DF2 was 26% off, mostly too low, and misses). The 14 free-energy barriers to a layer's decomposition on metals were 51% off, mostly too high, which misses, and is no better than guessing one value for all (rev-vdW-DF2 was 50% off, and misses). The worst was four times too high, in a perfect layer that left its fragments no free site, and 3 more layers gave no value. The 10 chances that a precursor reacts at a collision were 4.2 decades off, too high in 8, which misses, and is no better than guessing one value for all (rev-vdW-DF2 was 4.0 decades off, too high in 8, and misses). About half of those references are our estimates from the dose that saturates a face, whereas the calculation is for its best site. The 12 chances that H₂ or CH₄ reacts at a collision with a metal were 1.6 decades off, too high in 12, which passes (rev-vdW-DF2 was 1.0 decades off, too high in 10, and passes). The 43 full layers' densities were 27% off, which misses. On metals the outcome was right for 42 of 43 molecules that react on heating, and 18 of 27 that leave whole, which misses. Another 5 of its slowest cases hadn't ended. No rate was checked for a precursor of Mo, Ru or Hf, on a native oxide, or for any precursor on a layer.", "Outside the rates, energies are electronic ones, extrapolated to no smearing, with no zero-point, thermal or entropy terms and no spin–orbit coupling. They hold for this slab and coverage, and the slab's size wasn't varied for this case.", "The layer is one small, perfect patch, and its neighbours' rearranging adds noise to every energy. A molecule beside a gap, a step or an earlier loss may go much sooner. One that has made further bonds to the face or to its neighbours, which this layer leaves out, may go much later.", "These are calculated steps on ideal slabs, and no forecast of whether or where a film grows, even where the methods agree. A rule that we built on such steps called 22 of 50 published cases of selective deposition rightly (44%), where always saying “no selectivity” gets 25."], "doubts": ["Some of these results are doubtful; see the notes after them."], "binding": {"value": {"quantity": "adsorption energy, which is negative where it binds. With its sign turned it's the barrier to desorption, if none lies in the way of adsorption", "eV": {"r²SCAN+rVV10": -0.29, "optB88-vdW": -0.29, "rev-vdW-DF2": -0.25, "RPBE": -0.01}, "agreement": "The slab's 3 methods with dispersion agree on the sign, and span 0.04 eV, or 14% of r²SCAN+rVV10's value."}, "held_by": "1 hydrogen bond between its O and the face's H", "shortest_distances_Å": {"its O to the face's H": 2.18}, "states": {"the surface alone": {"bonded_neighbours_Å": {"H135": "N128 1.02", "H136": "C130 1.08"}, "bader_charges_e": {"H135": 0.34, "H136": 0.02}, "work_function_eV": 3.11, "dipole_e_Å": 1.47}, "the free molecule": {"bonded_neighbours_Å": {"O141": "H142 0.96, H143 0.96", "H142": "O141 0.96"}, "bader_charges_e": {"O141": -1.13, "H142": 0.57}, "homo_lumo_gap_eV": {"r²SCAN+rVV10": 7.22}}, "the bound molecule": {"bonded_neighbours_Å": {"H135": "N128 1.02", "H136": "C130 1.08", "O141": "H143 0.96, H142 0.96", "H142": "O141 0.96"}, "bader_charges_e": {"H135": 0.39, "H136": 0.02, "O141": -1.16, "H142": 0.58, "sum over the atoms from the gas": -0.01}, "work_function_eV": 2.8, "dipole_e_Å": 1.73}}, "vibrations": {"method": "r²SCAN+rVV10, harmonic, with imaginary wavenumbers written as negative", "moving_atoms": "H3O", "zero_point_energy_less_the_reactants_eV": 0.05, "wavenumbers_per_cm": [3878, 3754, 3295, 1627, 1185, 664, 284, 199, 132, 118, 59, 28]}, "positions_Å": "N128 -0.70 4.62 14.38; C130 -1.81 2.38 14.85; H135 -0.93 5.13 15.23; H136 -2.65 2.83 15.37; O141 -1.94 4.77 17.13; H142 -1.74 3.83 17.01; H143 -1.88 4.92 18.08"}, "reactions": [{"sort": "the group's replacement by the co-reactant", "equation": "C₆H₆N* + H₂O → aniline + OH*", "reacting_bonds": {"where_the_path's_search_began": "at a Mo atom bonded to ten Mo and one N, for the second molecule that was tried", "bonds_to_form": ["H142–N128"], "bonds_to_break": ["O141–H142"], "pairs_that_the_search_drew_together": ["O141–Mo79"], "bonds_free_to_break_or_stay": ["N128–Mo74", "N128–Mo79", "C129–Mo85", "C129–Mo88", "C130–Mo88", "C131–Mo68", "C131–Mo88", "C132–Mo86", "C133–Mo85", "C133–Mo86", "C134–Mo85"]}, "outcome": "One saddle was found on the path. The product has a lower form, which a learned potential found and DFT relaxed, and the way to it wasn't calculated.", "values": [{"quantity": "barrier, from the bound molecule to the highest saddle", "eV": {"r²SCAN+rVV10": 1.2, "optB88-vdW": 1.35, "rev-vdW-DF2": 1.31, "RPBE": 1.78}, "agreement": "The slab's 3 methods with dispersion span 0.15 eV, or 13% of r²SCAN+rVV10's value."}, {"quantity": "energy of the highest saddle, from the reactants apart", "eV": {"r²SCAN+rVV10": 0.91, "optB88-vdW": 1.07, "rev-vdW-DF2": 1.06, "RPBE": 1.77}, "agreement": "The slab's 3 methods with dispersion agree on the sign, and span 0.16 eV, or 18% of r²SCAN+rVV10's value. RPBE, without dispersion, has the same sign as r²SCAN+rVV10."}, {"quantity": "reaction energy with all the products on the surface, from the reactants apart", "eV": {"r²SCAN+rVV10": 0.42, "optB88-vdW": 0.59, "rev-vdW-DF2": 0.57, "RPBE": 1.39}, "agreement": "The slab's 3 methods with dispersion agree on the sign, and span 0.17 eV, or 40% of r²SCAN+rVV10's value. RPBE, without dispersion, has the same sign as r²SCAN+rVV10."}, {"quantity": "reaction energy with the by-product in the gas, from the reactants apart", "eV": {"r²SCAN+rVV10": 2.07, "optB88-vdW": 1.59, "rev-vdW-DF2": 1.86, "RPBE": -0.03}, "agreement": "The slab's 3 methods with dispersion agree on the sign, and span 0.48 eV, or 23% of r²SCAN+rVV10's value."}, {"quantity": "the same, with the product in its settled form", "eV": {"r²SCAN+rVV10": 1.45, "optB88-vdW": 1.01, "rev-vdW-DF2": 1.27, "RPBE": -0.5}, "agreement": "The slab's 3 methods with dispersion agree on the sign, and span 0.44 eV, or 30% of r²SCAN+rVV10's value. RPBE, without dispersion, has the opposite sign to r²SCAN+rVV10."}, {"quantity": "desorption energy of the by-product, which includes the surface's relaxation afterwards, with no barrier searched for", "eV": {"r²SCAN+rVV10": 1.65, "optB88-vdW": 1.01, "rev-vdW-DF2": 1.29, "RPBE": -1.43}, "agreement": "The slab's 3 methods with dispersion agree on the sign, and span 0.64 eV, or 39% of r²SCAN+rVV10's value. RPBE, without dispersion, has the opposite sign to r²SCAN+rVV10."}], "states": [{"state": "the path's start", "is": "a minimum", "energy_eV": -0.29, "lengths_Å": {"H142–N128": 2.94, "O141–H142": 0.96, "O141–Mo79": 4.53, "N128–Mo74": 2.3, "N128–Mo79": 2.14, "C129–Mo85": 2.38, "C129–Mo88": 2.65, "C130–Mo88": 2.19, "C131–Mo68": 2.7, "C131–Mo88": 2.47, "C132–Mo86": 2.28, "C133–Mo85": 2.66, "C133–Mo86": 2.51, "C134–Mo85": 2.17}, "bonded_neighbours_Å": {"Mo68": "N89 2.32, 10 Mo at 2.64 to 3.21", "Mo74": "N128 2.30, 10 Mo at 2.64 to 3.21, C92 2.70", "Mo79": "N128 2.14, 10 Mo at 2.61 to 3.21", "Mo85": "C134 2.17, C129 2.38, C133 2.66, 10 Mo at 2.60 to 3.21", "Mo86": "C132 2.28, C133 2.51, 10 Mo at 2.70 to 3.16", "Mo88": "C130 2.19, C131 2.47, C129 2.65, 10 Mo at 2.68 to 3.15", "N128": "H135 1.02, C129 1.44, Mo79 2.14, Mo74 2.30", "C129": "N128 1.44, C134 1.45, C130 1.45, Mo85 2.38, Mo88 2.65", "C130": "H136 1.08, C131 1.45, C129 1.45, Mo88 2.19", "C131": "H137 1.09, C130 1.45, C132 1.46, Mo88 2.47", "C132": "H138 1.09, C133 1.43, C131 1.46, Mo86 2.28", "C133": "H139 1.09, C132 1.43, C134 1.46, Mo86 2.51, Mo85 2.66", "C134": "H140 1.09, C129 1.45, C133 1.46, Mo85 2.17", "O141": "H143 0.96, H142 0.96", "H142": "O141 0.96"}, "bader_charges_e": {"Mo68": 0.34, "Mo74": 0.35, "Mo79": 0.31, "Mo85": 0.28, "Mo86": 0.26, "Mo88": 0.33, "N128": -1.24, "C129": 0.18, "C130": -0.22, "C131": -0.23, "C132": -0.19, "C133": -0.21, "C134": -0.21, "O141": -1.16, "H142": 0.58, "sum over the atoms from the gas": -0.01}, "work_function_eV": 2.8, "dipole_e_Å": 1.73}, {"state": "the saddle", "is": "a saddle", "energy_eV": 0.91, "lengths_Å": {"H142–N128": 1.43, "O141–H142": 1.07, "O141–Mo79": 2.68, "N128–Mo74": 2.29, "N128–Mo79": 3.22, "C129–Mo85": 2.22, "C129–Mo88": 3.47, "C130–Mo88": 2.35, "C131–Mo68": 2.84, "C131–Mo88": 2.6, "C132–Mo86": 2.2, "C133–Mo85": 3.0, "C133–Mo86": 2.47, "C134–Mo85": 2.38}, "angles_deg": {"O141–H142–N128": 161, "Mo74–N128–H142": 106, "Mo79–N128–H142": 61}, "imaginary_wavenumber_per_cm": 142, "bonded_neighbours_Å": {"Mo68": "N89 2.25, 10 Mo at 2.64 to 3.18", "Mo74": "N128 2.29, 10 Mo at 2.66 to 3.24", "Mo79": "10 Mo at 2.62 to 3.18", "Mo85": "C129 2.22, C134 2.38, C130 2.45, 10 Mo at 2.66 to 3.18", "Mo86": "C132 2.20, C133 2.47, C131 2.50, 10 Mo at 2.67 to 3.21", "Mo88": "C130 2.35, C131 2.60, 10 Mo at 2.58 to 3.17", "N128": "H135 1.02, C129 1.40, Mo74 2.29", "C129": "N128 1.40, C134 1.41, C130 1.45, Mo85 2.22", "C130": "H136 1.08, C129 1.45, C131 1.48, Mo88 2.35, Mo85 2.45", "C131": "H137 1.09, C132 1.43, C130 1.48, Mo86 2.50, Mo88 2.60", "C132": "H138 1.08, C131 1.43, C133 1.45, Mo86 2.20", "C133": "H139 1.07, C132 1.45, C134 1.46, Mo86 2.47, Mo81 2.50", "C134": "H140 1.10, C129 1.41, C133 1.46, Mo85 2.38", "O141": "H143 0.96, H142 1.07", "H142": "O141 1.07"}, "bader_charges_e": {"Mo68": 0.34, "Mo74": 0.35, "Mo79": 0.16, "Mo85": 0.29, "Mo86": 0.3, "Mo88": 0.21, "N128": -1.21, "C129": 0.26, "C130": -0.31, "C131": -0.25, "C132": -0.19, "C133": -0.24, "C134": -0.22, "O141": -1.22, "H142": 0.6}, "work_function_eV": 3.0, "dipole_e_Å": 1.56}, {"state": "the path's end", "is": "a minimum", "energy_eV": 0.42, "lengths_Å": {"H142–N128": 1.04, "O141–H142": 1.65, "O141–Mo79": 2.04, "N128–Mo74": 2.4, "N128–Mo79": 3.26, "C129–Mo85": 2.23, "C129–Mo88": 3.46, "C130–Mo88": 2.37, "C131–Mo68": 2.84, "C131–Mo88": 2.63, "C132–Mo86": 2.19, "C133–Mo85": 2.98, "C133–Mo86": 2.46, "C134–Mo85": 2.37}, "bonded_neighbours_Å": {"Mo68": "N89 2.25, 10 Mo at 2.64 to 3.18", "Mo74": "N128 2.40, 10 Mo at 2.67 to 3.23", "Mo79": "O141 2.04, 10 Mo at 2.67 to 3.18", "Mo85": "C129 2.23, C134 2.37, C130 2.50, 10 Mo at 2.66 to 3.18", "Mo86": "C132 2.19, C133 2.46, C131 2.49, 10 Mo at 2.66 to 3.21", "Mo88": "C130 2.37, C131 2.63, 10 Mo at 2.58 to 3.16", "N128": "H135 1.01, H142 1.04, C129 1.43, Mo74 2.40", "C129": "C134 1.41, C130 1.44, N128 1.43, Mo85 2.23", "C130": "H136 1.08, C129 1.44, C131 1.47, Mo88 2.37, Mo85 2.50", "C131": "H137 1.09, C132 1.43, C130 1.47, Mo86 2.49, Mo88 2.63", "C132": "H138 1.08, C131 1.43, C133 1.45, Mo86 2.19", "C133": "H139 1.07, C132 1.45, C134 1.47, Mo86 2.46, Mo81 2.48", "C134": "H140 1.10, C129 1.41, C133 1.47, Mo85 2.37", "O141": "H143 0.96, Mo79 2.04", "H142": "N128 1.04"}, "bader_charges_e": {"Mo68": 0.34, "Mo74": 0.28, "Mo79": 0.38, "Mo85": 0.28, "Mo86": 0.31, "Mo88": 0.22, "N128": -1.18, "C129": 0.2, "C130": -0.28, "C131": -0.25, "C132": -0.2, "C133": -0.24, "C134": -0.21, "O141": -1.22, "H142": 0.5}, "work_function_eV": 2.99, "dipole_e_Å": 1.57, "other_bonds_since_the_reactants": "Mo85–C130 formed"}, {"state": "the surface after the step", "is": "a minimum", "lengths_Å": {"O141–Mo79": 1.97}, "bonded_neighbours_Å": {"Mo68": "N89 2.31, 10 Mo at 2.65 to 3.18", "Mo74": "10 Mo at 2.61 to 3.17", "Mo79": "O141 1.97, 10 Mo at 2.65 to 3.24", "Mo85": "10 Mo at 2.61 to 3.12", "Mo86": "10 Mo at 2.61 to 3.09", "Mo88": "10 Mo at 2.57 to 3.15", "O141": "H143 0.96, Mo79 1.97"}, "bader_charges_e": {"Mo68": 0.21, "Mo74": 0.1, "Mo79": 0.42, "Mo85": -0.05, "Mo86": -0.08, "Mo88": 0.0, "O141": -1.16}, "work_function_eV": 3.34, "dipole_e_Å": 1.28}, {"state": "the leaving gas", "is": "a molecule of C₆H₇N", "lengths_Å": {"H142–N128": 1.01}, "bonded_neighbours_Å": {"N128": "H142 1.01, H135 1.01, C129 1.39", "C129": "N128 1.39, C134 1.40, C130 1.40", "C130": "H136 1.08, C131 1.39, C129 1.40", "C131": "H137 1.08, C130 1.39, C132 1.39", "C132": "H138 1.08, C133 1.39, C131 1.39", "C133": "H139 1.08, C134 1.39, C132 1.39", "C134": "H140 1.08, C133 1.39, C129 1.40", "H142": "N128 1.01"}, "bader_charges_e": {"N128": -1.15, "C129": 0.42, "C130": -0.02, "C131": -0.01, "C132": -0.02, "C133": -0.01, "C134": -0.02, "H142": 0.39}, "homo_lumo_gap_eV": {"r²SCAN+rVV10": 4.29}}, {"state": "the settled product", "bonded_neighbours_Å": {"Mo68": "N89 2.28, 10 Mo at 2.59 to 3.20", "Mo74": "10 Mo at 2.63 to 3.16", "Mo79": "O141 2.24, 10 Mo at 2.61 to 3.17", "Mo85": "O141 2.25, 10 Mo at 2.61 to 3.13", "Mo86": "10 Mo at 2.60 to 3.11", "Mo88": "O141 2.15, 10 Mo at 2.59 to 3.17", "O141": "H143 0.96, Mo88 2.15, Mo79 2.24, Mo85 2.25"}, "bader_charges_e": {"Mo68": 0.23, "Mo74": 0.09, "Mo79": 0.17, "Mo85": 0.13, "Mo86": -0.08, "Mo88": 0.21, "O141": -1.28}, "work_function_eV": 3.13, "dipole_e_Å": 1.46}], "vibrations_at_its_top": {"method": "r²SCAN+rVV10, harmonic, with imaginary wavenumbers written as negative", "moving_atoms": "C6H10N2O", "zero_point_energy_less_the_reactants_eV": 0.08, "wavenumbers_per_cm": [3795, 3462, 3301, 3228, 3137, 3134, 3112, 3082, 3001, 1845, 1614, 1456, 1424, 1405, 1381, 1326, 1308, 1283, 1219, 1209, 1191, 1163, 1144, 1110, 996, 975, 918, 857, 838, 793, 785, 745, 734, 723, 664, 658, 637, 602, 599, 554, 537, 502, 484, 449, 425, 397, 379, 364, 347, 298, 277, 264, 248, 172, 165, 147, -132]}, "positions_Å": {"the surface after the step": "Mo68 4.15 11.34 12.73; Mo74 7.61 17.29 12.62; Mo79 5.04 16.69 12.79; Mo85 7.28 14.53 12.56; Mo86 6.85 11.86 12.56; Mo88 4.61 13.98 12.55; O141 5.22 16.54 14.75; H143 4.87 17.25 15.29"}}], "notes_on_the_results": {"doubts": ["The layer is crowded, in that its weakest molecule gains 0.5 eV less than a lone one in r²SCAN+rVV10. Any one molecule's loss can relieve that, so a fast loss may only thin the layer."]}, "run_times": ["r²SCAN+rVV10 relaxation, with the learned potential PET-MAD choosing the steps, 6 runs (129 to 143 atoms): 363 to 1,196 s each on 16 vCPUs (AMD EPYC, Intel Xeon).", "r²SCAN+rVV10 single point, with a search for lower electronic states, 9 runs (129 to 143 atoms): 1,192 to 1,634 s each on 16 vCPUs (AMD EPYC).", "r²SCAN+rVV10 relaxation of a molecule in the DFT code, with the learned potential PET-MAD choosing the steps, 2 runs (3 to 14 atoms): 14 to 25 s each on 8 vCPUs (AMD EPYC).", "r²SCAN+rVV10 single point of a molecule in the DFT code, with a search for lower electronic states, 2 runs (3 to 14 atoms): 15 to 41 s each on 8 vCPUs (AMD EPYC).", "search for the step's paths with the learned potential PET-MAD and D3(BJ) (143 atoms): 5,971 s on 32 vCPUs (AMD EPYC).", "r²SCAN+rVV10 search for saddles and their ends in the DFT code, with the learned potential PET-MAD choosing the steps (143 atoms): 7,866 s on 16 vCPUs (AMD EPYC).", "anneals by molecular dynamics, and relaxations with a learned potential, and not DFT (129 atoms): 65 s on one shared H100.", "rev-vdW-DF2 single point, with a search for lower electronic states, 2 runs (129 to 140 atoms): 578 to 692 s each on 16 vCPUs (AMD EPYC, Intel Xeon).", "optB88-vdW single point, with a search for lower electronic states, 2 runs (129 to 140 atoms): 707 to 732 s each on 16 vCPUs (AMD EPYC).", "RPBE single point, with a search for lower electronic states, 2 runs (129 to 140 atoms): 612 to 659 s each on 16 vCPUs (AMD EPYC).", "rev-vdW-DF2 single point of a molecule in the DFT code, with a search for lower electronic states, 2 runs (3 to 14 atoms): 9 to 29 s each on 8 vCPUs (AMD EPYC).", "optB88-vdW single point of a molecule in the DFT code, with a search for lower electronic states, 2 runs (3 to 14 atoms): 16 to 59 s each on 8 vCPUs (AMD EPYC, Intel Xeon).", "RPBE single point of a molecule in the DFT code, with a search for lower electronic states, 2 runs (3 to 14 atoms): 6 to 28 s each on 8 vCPUs (AMD EPYC, Intel Xeon).", "rev-vdW-DF2 single points on 4 structures in the DFT code, with a search for lower electronic states (143 atoms): 2,733 s on 16 vCPUs (AMD EPYC).", "optB88-vdW single points on 4 structures in the DFT code, with a search for lower electronic states (143 atoms): 2,873 s on 16 vCPUs (AMD EPYC).", "RPBE single points on 4 structures in the DFT code, with a search for lower electronic states (143 atoms): 2,878 s on 16 vCPUs (AMD EPYC).", "r²SCAN+rVV10 force constants by finite differences in the DFT code, 12 runs (129 to 143 atoms): 485 to 6,221 s each on 16 vCPUs (AMD EPYC).", "r²SCAN+rVV10 force constants by finite differences in the DFT code, 2 runs (3 to 14 atoms): 57 to 716 s each on 8 vCPUs (AMD EPYC)."]}